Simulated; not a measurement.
{"formula": "ThC", "space_group": "Fm-3m", "property": "surface energy and work function", "of": {"face": "(1 1 0)", "termination": "ThC, with ThC at 1.90 Å beneath it as cut"}, "method": {"name": "r²SCAN on a slab", "program": "dft", "known_error": "In our r²SCAN tests, work functions were 0.2 eV too low on average and up to 0.7 (37 faces of 16 crystals), and five elements' mean surface energies within 21% of measurement; compounds' are untested."}, "notes": ["The surface stress is rough: in our test on one face of a metal, it went from 0.8 to 1.9 N/m with the mesh and the thickness.", "The cut breaks 19.7 Th–C (2.68 Å) bonds per nm², for the two new faces together.", "The slab is bare and stoichiometric. A learned potential (PET-OMat) chose its cut and starting positions, from which r²SCAN relaxed it. A reconstruction may have been missed, and no other thickness was tried.", "The values leave out spin–orbit coupling."], "values": {"surface_energy_J_per_m2": 1.69, "work_function_eV": 2.26, "tensile_surface_stress_averaged_over_directions_N_per_m": 1.2, "outer_atoms_move_out_from_slab_middle_A": {"Th": -0.05, "C": -0.36}}, "structure": {"cell": {"a": 5.364}, "sites": [["Th", "4a", 0, 0, 0], ["C", "4b", 0.5, 0.5, 0.5]], "relaxed_in": "r²SCAN", "starting_structure": "a calculated one from the Materials Project", "slab": {"atoms": 16, "thickness_A": 15.2, "surface_cell": {"a": 3.79, "b": 5.36, "gamma": 90.0}}}, "ground_state": {"method": "r²SCAN", "program": "dft", "energy_above_hull_meV_per_atom": 0, "magnetic_order": "none"}, "notes_on_the_results": {"notes": ["Another cut of this face gives 1.32 J/m².", "The remaining notes are on the crystal's structure and ground state.", "Spin–orbit coupling takes the ground state's density of states at the Fermi level from 0.40 to 0.53 per eV per atom."]}, "run_times": {"this_property": ["The learned potential PET-OMat, first guess at the structure, which DFT may not use (2 atoms): 8 s on 4 vCPUs (AMD EPYC).", "The learned potential PET-OMat, screening and relaxations of candidate slabs, 3 runs (at most 112 atoms): from 19 s (1 face) to 47 s (7 faces) on 16 vCPUs, summing to 86 s.", "r²SCAN relaxation in a fixed cell, 4 runs (cell with vacuum): from 10 s (12 atoms, 100 k-points, 4 steps) to 34 s (32 atoms, 35 k-points, 5 steps) on 16 vCPUs (AMD EPYC), summing to 94 s.", "r²SCAN single point, 5 runs: from 25 s (2 atoms, 5,625 k-points) to 63 s (4 atoms, 3,080 k-points) on 4 vCPUs (AMD EPYC), summing to 3.7 min.", "r²SCAN single point, 3 runs (cell with vacuum): from 18 s (16 atoms, 165 k-points) to 35 s (32 atoms, 88 k-points) on 16 vCPUs (AMD EPYC), summing to 79 s.", "Together these used 84 vCPU-minutes.", "These runs were for 4 cuts of its faces together."]}}